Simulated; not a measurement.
{"formula": "SrV2TeO8", "space_group": "C2/m", "property": "effective masses", "method": {"name": "r²SCAN without spin–orbit coupling or phonons, as the bare bands' conductivity masses, averaged over each edge's carriers at 300 K", "program": "The DFT code and BoltzTraP2 26.3.1", "known_error": "We have no test on bands as narrow as its holes', whose masses depend strongly on the functional, and whose real carriers often hop as small polarons, while in our tests the electrons' masses of 12 semiconductors were 8% off HSE06's."}, "notes": ["A carrier's mass is the harmonic mean over directions.", "The distance to the next band is the least at one k-point, among the states within 0.1 eV of the edge.", "Spin–orbit coupling on its heavy atoms can change the masses markedly.", "Coordinates of k are in the reciprocal axes of the conventional cell.", "The remaining notes are on the crystal's structure and ground state.", "The gap in r²SCAN is typically 20 to 30% too narrow, by our tests."], "caution": "The crystal's structure or ground state is in some doubt; see the notes after the results.", "structure": {"cell": {"a": 8.666, "b": 5.786, "c": 7.491, "beta": 91.66}, "sites": [["Sr", "2a", 0, 0, 0], ["V", "4i", 0.3701, 0, 0.7271], ["Te", "2c", 0, 0, 0.5], ["O", "4i", 0.2409, 0, 0.5507], ["O", "4i", 0.284, 0, 0.9199], ["O", "8j", 0.0189, 0.2463, 0.2851]], "relaxed_in": "r²SCAN", "starting_structure": "a calculated one from the Alexandria database"}, "values": {"electron_mass_mₑ": 1.2, "electron_masses_by_direction_mₑ": {"along b": 0.71, "at 2° from a": 1.2, "at 2° from the normal to the ab plane": 5.3}, "electron_density_of_states_mass_mₑ": 1.5, "effective_density_of_conduction_states_at_300_K_per_cm3": 4.6e+19, "conduction_bottom_at": "zone-boundary point k = (1, 0, 0)", "distance_to_the_next_conduction_band_eV": 0.4, "hole_mass_mₑ": 3.4, "hole_masses_by_direction_mₑ": {"along b": 2.4, "at 13° from [101]": 2.6, "at 22° from [10−1]": 13}, "hole_density_of_states_mass_mₑ": 4.0, "effective_density_of_valence_states_at_300_K_per_cm3": 2e+20, "valence_top_at": "Γ", "distance_to_the_next_valence_band_eV": 1.5}, "ground_state": {"method": "r²SCAN", "program": "dft", "energy_above_hull_meV_per_atom": 60, "magnetic_order": "none"}, "notes_on_the_results": {"notes": ["The remaining notes are on the crystal's structure and ground state.", "The crystal lies 60 meV per atom above another structure of this formula, in space group P-1."]}, "run_times": {"this_property": ["r²SCAN single point with band energies (12 atoms, 48 k-points, bands at 82 k-points): 16 s on 4 vCPUs (AMD EPYC).", "r²SCAN single point with band energies, 4 runs (12 atoms, 48 k-points): from 11 s (bands at 263 k-points) to 14 s (bands at 320 k-points) on 16 vCPUs (AMD EPYC), summing to 51 s.", "BoltzTraP2, band interpolation and Boltzmann transport (12 atoms, 3 bands, 609 irreducible k-points): 8 s on 4 vCPUs (AMD EPYC).", "Together these used 15 vCPU-minutes."]}}